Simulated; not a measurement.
{"formula": "CuAmW2O8", "space_group": "P-1", "property": "magnetic ground state among collinear orders", "method": {"name": "r²SCAN", "program": "dft", "known_error": "On compounds of Ce, Yb and the actinides in our tests, it told rightly whether a magnet has a net moment or is an antiferromagnet in 29 of 41, and gave moments to 30 of 43 that have no magnetic order."}, "notes": ["The moments are spins alone, and a site's is that within a sphere whose radius is about 0.4 of its atom's shortest bond.", "The values with spin–orbit coupling rest on a further run, with no atom moved and the spins started along c. All the others leave it out.", "Nearly all the compounds of Am from which the hull is built are copies of like elements' compounds, so a missing competing phase is likelier than usual.", "r²SCAN binds monovalent Cu in oxides too weakly against divalent Cu and the metal, by about 0.1 eV for each Cu atom in our test against measurement. So it makes Cu₂O unstable against CuO and Cu, though the real one is stable.", "A partly filled 5f shell has several states in r²SCAN, and a calculation can end in one that is up to 0.1 eV per atom above the lowest, with another gap and another ranking of the magnetic orders. In our tests against measurement, r²SCAN bound trivalent americium too weakly, by about 0.8 eV for each Am atom, and tetravalent by 0.4. So it can make americium divalent where it really isn't.", "The moments on americium are the spins alone, without the orbital moment. In trivalent americium, the usual kind, the orbital moment cancels the spin, so americium may really have no moment.", "r²SCAN puts the filled 5f levels of americium too high and the empty ones too low, so the real gap may be much wider than r²SCAN's, as it was by 1.5 to 2 eV in our tests of three dioxides.", "The ground state's two gaps alone don't show whether spin–orbit coupling has inverted the bands."], "caution": "Some of these results are doubtful; see the notes after them.", "structure": {"cell": {"a": 7.197, "b": 7.396, "c": 7.527, "alpha": 115.29, "beta": 115.45, "gamma": 91.76}, "sites": [["Cu", "2i", 0.2217, 0.1818, 0.4588], ["Am", "2i", 0.1773, 0.7804, 0.9531], ["W", "2i", 0.2731, 0.7976, 0.5343], ["W", "2i", 0.3541, 0.3972, 0.2005], ["O", "2i", 0.0551, 0.8078, 0.5945], ["O", "2i", 0.1463, 0.49, 0.3018], ["O", "2i", 0.176, 0.1409, 0.0482], ["O", "2i", 0.1993, 0.8666, 0.3157], ["O", "2i", 0.287, 0.4861, 0.0054], ["O", "2i", 0.3891, 0.668, 0.7605], ["O", "2i", 0.4713, 0.03, 0.7702], ["O", "2i", 0.4811, 0.3263, 0.5109]], "relaxed_in": "r²SCAN", "starting_structure": "a guess, made by putting other elements into another crystal's structure, with its cell estimated from like compounds, by learned potentials and a fit to DFT's volumes"}, "values": {"magnetic_order": "antiferromagnetic", "kind_of_order_is_decided_in_this_method": false, "net_moment_μB_per_formula_unit": 0.0, "site_moments_μB": {"Am": [5.44, -5.44]}, "with_spin_orbit": {"sizes_of_spin_moments_μB": {"Am": 5.24}}, "without_it_on_the_same_k_points": {"sizes_of_spin_moments_μB": {"Am": 5.44}}, "list_of_orders": [{"order": "the ground state's order (spins opposed in all of the Am–Am pairs at 4.20 Å, all at 5.19 Å, all at 5.26 Å and all at 5.52 Å)", "energy_meV_per_magnetic_atom": -0.7}, {"order": "spins opposed in all of the Am–Am pairs at 4.20 Å, all at 5.19 Å, none at 5.26 Å and all at 5.52 Å", "energy_meV_per_magnetic_atom": -0.4}, {"order": "spins opposed in all of the Am–Am pairs at 4.20 Å, none at 5.19 Å, none at 5.26 Å and none at 5.52 Å", "energy_meV_per_magnetic_atom": -0.3}, {"order": "spins opposed in all of the Am–Am pairs at 4.20 Å, all at 5.19 Å, none at 5.26 Å and none at 5.52 Å", "energy_meV_per_magnetic_atom": -0.2}, {"order": "parallel spins", "energy_meV_per_magnetic_atom": 0}]}, "ground_state": {"method": "r²SCAN", "program": "dft", "energy_above_hull_meV_per_atom": 7}, "notes_on_the_results": {"notes": ["By their coarse meshes of k-points, the list's energies can be several meV off.", "The lowest orders that were compared lie within 1 meV per magnetic atom of each other, so in this method the crystal would order only below about 10 K, if at all, unless other pairs of spins couple more strongly.", "The magnetic order is undecided, since the lowest states are too close to rank with confidence. One of them has a net moment of 6.0 μB per formula unit, and the values are for another. Spins are opposed in all of the Am–Am pairs at 4.20 Å and in all at 5.19 Å. The spins form alternating (010) layers, 2.8 to 3.6 Å apart.", "This is the lowest state found from 16 collinear starts. The list's distances and energies, per Am, are from rougher runs with fewer k-points, on the structure relaxed from parallel spins. With the full k-points, and relaxed only where that promised a gain, this state lies 0.7 meV per Am below parallel spins. Relaxing this order promised next to no gain, so its structure is the one to which the parallel start relaxed. In the rougher runs, an opposed order at +0.1 meV per Am has a gap in r²SCAN that is 0.10 eV wider than parallel spins'. The list leaves out further states, from −0.2 up."]}}